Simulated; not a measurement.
{"series": "Cu on Ge's site in different crystals", "what_changes": "the host, in order of its band gap", "about": "These values are gathered from the members' own records, and the series may have further members that aren't given here. A pair of members is compared in the methods that have both. The methods disagree on it if two put it in opposite orders, each by more than any stated margin, and it's otherwise too close to tell if one is within that margin. Signs are counted likewise. A percentage is null where the mean size is within the margin. Agreement between methods doesn't show that they're right.", "quantities": [{"quantity": "the donor level, at which it stops being positive, in eV below the conduction-band bottom", "methods_and_checks": ["Each member is one guest atom in a supercell at one k-point, corrected for the cell's size, and usually by a larger cell in r²SCAN, which in narrow gaps has four. With VASP its structures were searched for in PBEsol and relaxed in r²SCAN, with rVV10 where that is named. The hybrids HSE06 and DD-RSH-CAM, in our DFT code, start mainly from those and from each other's, and r²SCAN's levels are set against HSE06's band edges, so the three aren't independent. Spin–orbit coupling is left out. Where an element has several sites, members may be on different ones. A value that isn't settled is left out, and the members' own records have further doubts. On 104 measured levels r²SCAN was 14% of the gap off on average, which passed our mark. It missed on 3d metals on a site and in Ge. On 105 measured levels HSE06 was 13% of the gap off on average, which passed our mark. It missed on 3d metals on a site, on interstitials and in Ge. On 98 measured levels DD-RSH-CAM was 16% of the gap off on average, which passed our mark. It missed on 3d metals on a site, on interstitials, in Ge, on single acceptors, on interstitial hydrogen and on 3d metals. The tests of the method as it's run here weren't blind: the calculation, and our rules for which values count, were refined after results on those cases had been seen, though nothing was fitted to them. In earlier blind tests against measurement, all three passed our mark on hydrogen and missed it on single donors, and r²SCAN passed it on 3d metals and missed it on single acceptors. A level in the gap is never negative, so the tally of signs says nothing here."], "members": [{"member": "Ge (Fd-3m)", "note": "None is counted, though there may be one, in each method."}, {"member": "GeTe (R3m)", "note": "None was found in each method."}, {"member": "GeSi3 (P-4m2)", "note": "None was found in r²SCAN. None is counted, though there may be one, in HSE06 and DD-RSH-CAM."}, {"member": "GeSi (F-43m)", "note": "None is counted, though there may be one, in r²SCAN and HSE06.", "DD-RSH-CAM": 0.91}, {"member": "GeSe (Pnma)", "note": "None was found in each method."}, {"member": "Ge4Se3S (P-1)", "note": "None was found in r²SCAN+rVV10 and DD-RSH-CAM. None is counted, though there may be one, in HSE06."}, {"member": "Ge4SeS3 (P-1)", "note": "None was found in each method."}, {"member": "GeSe2 (I-42d)", "note": "It is (+2/0) in r²SCAN+rVV10 and DD-RSH-CAM. It was also given starting structures that our other runs suggested, which other members may have lacked.", "r²SCAN+rVV10": 2.13, "HSE06": 1.96, "DD-RSH-CAM": 2.37}, {"member": "GeO2 (P3_121)", "note": "It is (+2/0) in r²SCAN and DD-RSH-CAM. It is (+2/−1) in HSE06.", "r²SCAN": 4.06, "HSE06": 3.53, "DD-RSH-CAM": 4.53}], "agreement": {"margin": 0.05, "all methods": {"on_each_member's_sign": {"agree": 2, "disagree": 0}, "on_each_pair's_order": {"agree": 1, "disagree": 0}}, "HSE06 against DD-RSH-CAM": {"on_each_member's_sign": {"agree": 2, "disagree": 0}, "on_each_pair's_order": {"agree": 1, "disagree": 0}, "mean_difference": -0.705, "mean_absolute_difference_as_percent_of_the_mean_size": 20.4, "mean_absolute_difference_in_changes_between_members_as_percent_of_their_mean_size": 27.3}}}, {"quantity": "the acceptor level, at which it turns negative, in eV above the valence-band top", "methods_and_checks": ["Each member is one guest atom in a supercell at one k-point, corrected for the cell's size, and usually by a larger cell in r²SCAN, which in narrow gaps has four. With VASP its structures were searched for in PBEsol and relaxed in r²SCAN, with rVV10 where that is named. The hybrids HSE06 and DD-RSH-CAM, in our DFT code, start mainly from those and from each other's, and r²SCAN's levels are set against HSE06's band edges, so the three aren't independent. Spin–orbit coupling is left out. Where an element has several sites, members may be on different ones. A value that isn't settled is left out, and the members' own records have further doubts. On 104 measured levels r²SCAN was 14% of the gap off on average, which passed our mark. It missed on 3d metals on a site and in Ge. On 105 measured levels HSE06 was 13% of the gap off on average, which passed our mark. It missed on 3d metals on a site, on interstitials and in Ge. On 98 measured levels DD-RSH-CAM was 16% of the gap off on average, which passed our mark. It missed on 3d metals on a site, on interstitials, in Ge, on single acceptors, on interstitial hydrogen and on 3d metals. The tests of the method as it's run here weren't blind: the calculation, and our rules for which values count, were refined after results on those cases had been seen, though nothing was fitted to them. In earlier blind tests against measurement, all three passed our mark on hydrogen and missed it on single donors, and r²SCAN passed it on 3d metals and missed it on single acceptors. A level in the gap is never negative, so the tally of signs says nothing here."], "members": [{"member": "Ge (Fd-3m)", "note": "It is probably shallower than is given in r²SCAN. A spread carrier makes it less sure in HSE06 and DD-RSH-CAM.", "r²SCAN": 0.13, "HSE06": 0.09, "DD-RSH-CAM": 0.12}, {"member": "GeTe (R3m)", "note": "A hydrogen-like model gives it in each method.", "r²SCAN+rVV10": 0.0, "HSE06": 0.0, "DD-RSH-CAM": 0.0}, {"member": "GeSi3 (P-4m2)", "r²SCAN": 0.47, "HSE06": 0.41, "DD-RSH-CAM": 0.45}, {"member": "GeSi (F-43m)", "note": "It is probably shallower than is given in r²SCAN. A spread carrier makes it less sure in HSE06.", "r²SCAN": 0.16, "HSE06": 0.28, "DD-RSH-CAM": 0.33}, {"member": "GeSe (Pnma)", "note": "A hydrogen-like model gives it in r²SCAN+rVV10. A spread carrier makes it less sure in HSE06 and DD-RSH-CAM.", "r²SCAN+rVV10": 0.04, "HSE06": 0.09, "DD-RSH-CAM": 0.09}, {"member": "Ge4Se3S (P-1)", "note": "A hydrogen-like model gives it in DD-RSH-CAM. It is probably shallower than is given in r²SCAN+rVV10. A spread carrier makes it less sure in HSE06.", "r²SCAN+rVV10": 0.06, "HSE06": 0.09, "DD-RSH-CAM": 0.04}, {"member": "Ge4SeS3 (P-1)", "r²SCAN+rVV10": 0.25, "HSE06": 0.12, "DD-RSH-CAM": 0.32}, {"member": "GeSe2 (I-42d)", "note": "It is (0/−2) in HSE06 and DD-RSH-CAM. It was also given starting structures that our other runs suggested, which other members may have lacked.", "r²SCAN+rVV10": 0.78, "HSE06": 1.16, "DD-RSH-CAM": 1.31}, {"member": "GeO2 (P3_121)", "note": "It is (+2/−1) in HSE06.", "r²SCAN": 2.51, "HSE06": 2.06, "DD-RSH-CAM": 4.15}], "agreement": {"margin": 0.05, "all methods": {"on_each_member's_sign": {"agree": 6, "disagree": 0, "too_close_to_tell": 3}, "on_each_pair's_order": {"agree": 26, "disagree": 0, "too_close_to_tell": 10}}, "DD-RSH-CAM against HSE06": {"on_each_member's_sign": {"agree": 7, "disagree": 0, "too_close_to_tell": 2}, "on_each_pair's_order": {"agree": 28, "disagree": 0, "too_close_to_tell": 8}, "mean_difference": 0.279, "mean_absolute_difference_as_percent_of_the_mean_size": 60.7, "mean_absolute_difference_in_changes_between_members_as_percent_of_their_mean_size": 77.2}, "r²SCAN+rVV10 against HSE06": {"on_each_member's_sign": {"agree": 3, "disagree": 0, "too_close_to_tell": 2}, "on_each_pair's_order": {"agree": 6, "disagree": 0, "too_close_to_tell": 4}, "mean_difference": -0.066, "mean_absolute_difference_as_percent_of_the_mean_size": 40.4, "mean_absolute_difference_in_changes_between_members_as_percent_of_their_mean_size": 45.5}, "r²SCAN against HSE06": {"on_each_member's_sign": {"agree": 4, "disagree": 0}, "on_each_pair's_order": {"agree": 5, "disagree": 0, "too_close_to_tell": 1}, "mean_difference": 0.107, "mean_absolute_difference_as_percent_of_the_mean_size": 23.6, "mean_absolute_difference_in_changes_between_members_as_percent_of_their_mean_size": 28.6}}}, {"quantity": "formation energy from the elements at 0 K, with the Fermi level in mid-gap, in eV", "methods_and_checks": ["The guest comes from its element at 0 K, and any atom that it replaces returns to its own, so no compound limits their chemical potentials. The Fermi level is in the middle of HSE06's gap, and each method has its own lowest charge there. The elements have r²SCAN's structures and magnetic orders in each method, but for weak moments and moves worth under 0.05 eV, and any change that r²SCAN found in a larger supercell is added in each. Unless it's noted otherwise, the r²SCAN and rev-vdW-DF2 values are VASP's, shifted by our DFT code's difference from it on single points in r²SCAN. The HSE06 value comes from the same code and supercells as its levels, with no dispersion forces. The rev-vdW-DF2 value comes from single points in VASP on r²SCAN's structures and spins, at each charge within 0.5 eV of the lowest in r²SCAN. HSE06's and rev-vdW-DF2's formation energies haven't been checked against measurements."], "members": [{"member": "Ge (Fd-3m)", "note": "The charge in mid-gap is −1 in r²SCAN, −1 in HSE06, −2 in rev-vdW-DF2.", "r²SCAN": 1.45, "HSE06": 1.63, "rev-vdW-DF2": 1.12}, {"member": "GeTe (R3m)", "r²SCAN+rVV10": -0.05, "HSE06": -0.39, "rev-vdW-DF2": 0.26}, {"member": "GeSi3 (P-4m2)", "note": "The charge in mid-gap is 0 in r²SCAN, −1 in HSE06, −1 in rev-vdW-DF2.", "r²SCAN": 2.29, "HSE06": 2.54, "rev-vdW-DF2": 1.91}, {"member": "GeSi (F-43m)", "r²SCAN": 1.95, "HSE06": 2.28, "rev-vdW-DF2": 1.52}, {"member": "GeSe (Pnma)", "r²SCAN+rVV10": 0.23, "HSE06": -0.06, "rev-vdW-DF2": 0.52}, {"member": "Ge4Se3S (P-1)", "r²SCAN+rVV10": 0.14, "HSE06": -0.15, "rev-vdW-DF2": 0.45}, {"member": "Ge4SeS3 (P-1)", "r²SCAN+rVV10": 0.1, "HSE06": -0.17, "rev-vdW-DF2": 0.42}, {"member": "GeSe2 (I-42d)", "note": "The charge in mid-gap is −1 in r²SCAN+rVV10, −2 in HSE06, −1 in rev-vdW-DF2. It was also given starting structures that our other runs suggested, which other members may have lacked.", "r²SCAN+rVV10": 1.81, "HSE06": 1.96, "rev-vdW-DF2": 1.73}, {"member": "GeO2 (P3_121)", "r²SCAN": 6.23, "HSE06": 6.67, "rev-vdW-DF2": 6.07}], "agreement": {"margin": 0.1, "all methods": {"on_each_member's_sign": {"agree": 5, "disagree": 3, "too_close_to_tell": 1}, "on_each_pair's_order": {"agree": 32, "disagree": 1, "too_close_to_tell": 3}}, "rev-vdW-DF2 against HSE06": {"on_each_member's_sign": {"agree": 5, "disagree": 3, "too_close_to_tell": 1}, "on_each_pair's_order": {"agree": 32, "disagree": 1, "too_close_to_tell": 3}, "mean_difference": -0.0344, "mean_absolute_difference_as_percent_of_the_mean_size": 32.5, "mean_absolute_difference_in_changes_between_members_as_percent_of_their_mean_size": 29.6}, "r²SCAN+rVV10 against HSE06": {"on_each_member's_sign": {"agree": 1, "disagree": 1, "too_close_to_tell": 3}, "on_each_pair's_order": {"agree": 8, "disagree": 0, "too_close_to_tell": 2}, "mean_difference": 0.208, "mean_absolute_difference_as_percent_of_the_mean_size": 49.1, "mean_absolute_difference_in_changes_between_members_as_percent_of_their_mean_size": 20.8}, "r²SCAN against HSE06": {"on_each_member's_sign": {"agree": 4, "disagree": 0}, "on_each_pair's_order": {"agree": 6, "disagree": 0}, "mean_difference": -0.3, "mean_absolute_difference_as_percent_of_the_mean_size": 9.1, "mean_absolute_difference_in_changes_between_members_as_percent_of_their_mean_size": 5.6}}}]}